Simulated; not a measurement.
{"formula": "BeSnAsP", "space_group": "I2_12_12_1", "property": "point defect", "of": {"defect": "Al on Be's site"}, "method": {"name": "r²SCAN supercell at one k-point, searched from several starting structures in PBEsol, corrected for its size, and set against HSE06's band edges", "program": "VASP 6.6.1, with our DFT code for the band edges and the permittivity, and pydefect 0.10.1 for the correction"}, "notes": ["Charges from +1 to −1 were calculated, in a supercell of 48 atoms whose images lie 10.3 Å apart. There, at one mean-value k-point, away from Γ, VASP relaxed ten defect structures with PBEsol, and then, with r²SCAN, the best at each charge that the defect held. A relaxation stops, often at its first step in the second functional, once it is predicted to gain under 4 meV more in the first or 8 meV in the second, and that gain is counted. One that runs out of steps may have up to 50 meV left. The size correction (after Kumagai and Oba) uses a static permittivity of 12.4 to 12.6 by axis.", "Only the nearest neighbours are listed, so longer bonds may be left out."], "caution": "Some of these results are doubtful; see the notes after them.", "values": {"host_band_gap_eV": 1.38, "stable_charges": [1, 0], "transition_levels": [{"charges": "+1/0", "above_valence_band_eV": 1.35, "below_conduction_band_eV": 0.03, "kind": "shallow donor"}], "formation_energy_with_fermi_level_at_valence_band_top_eV": {"+1": -0.2, "0": 1.15}, "formation_energy_with_fermi_level_in_mid_gap_eV": 0.49, "growth_for_these_energies": {"favours_the_defect": "most", "chemical_potentials_from_elements_at_0_K_eV": {"Al": -1.24, "Be": -0.7}, "in_equilibrium_with": ["the phases into which the crystal would decompose, in its place", "elemental Sn", "solid BeP₂ from the Materials Project", "solid BeSnAs₂ from the Materials Project", "solid AlP from the Materials Project", "solid SnAs (structure by analogy)"]}}, "structure": {"cell": {"a": 5.509, "b": 5.508, "c": 11.087}, "sites": [["Be", "4c", 0, 0.25, 0.1321], ["Sn", "4c", 0, 0.25, 0.6268], ["As", "4b", 0.25, 0.443, 0], ["P", "4a", 0.2026, 0, 0.25]], "relaxed_in": "r²SCAN", "starting_structure": "a calculated one from the Open Quantum Materials Database"}, "ground_state": {"method": "r²SCAN", "program": "our DFT code", "energy_above_hull_meV_per_atom": 8, "magnetic_order": "none"}, "notes_on_the_results": {"notes": ["Aligned by the mean electrostatic potential, HSE06's valence-band top lies 0.23 eV below r²SCAN's, and its conduction-band bottom 0.15 eV above r²SCAN's, whose gap is 0.99 eV with the supercell's settings. These values leave out spin–orbit coupling, which narrows the ground state's gap by 0.04 eV. Unless it is said below, a deep level stays put while those edges move, so its depth changes by that edge's shift.", "The level (+1/0) is shallow: no deeper state of its electron was found by a search that began in PBEsol, and a hydrogen-like model with a calculated band mass of 0.33 free-electron masses binds it by roughly 0.029 eV.", "At a charge of +1, it has 2 P at 2.35 Å and 2 As at 2.42 Å, where Be had 2 P at 2.20 Å and 2 As at 2.27 Å.", "These energies put the crystal 8 meV per atom above its competing phases of other formulas, which is within the functional's error, so it is taken as level with them, which narrows the chemical potentials' range or fixes them.", "At a charge of −1 the extra electrons spread widely from each of the search's usual starting structures that settled in PBEsol, whose conduction band lies too low. So four distorted starting structures were relaxed again at a k-point where that band lies 0.37 eV higher. None gave a settled structure with those electrons localised in the gap. A DX centre isn't ruled out.", "With the Fermi level less than 0.20 eV above the valence-band top its energy is below zero, so it would form until it had pushed the Fermi level back.", "The remaining notes are on the crystal's structure and ground state.", "At its size, the gap in r²SCAN is typically 20 to 40% too narrow, by our tests, and can be under half the real one."], "on_the_method": {"known_error": "Twenty donors' levels were 0.15 eV from measured ones on average, but the seven deeper than 0.1 eV were 0.4 off and the worst 1.4; formation energies were 0.5 eV off for Schottky and Frenkel pairs, nearly all in halides, and a like calculation of neutral oxygen vacancies was 0.8 eV off."}}, "run_times": {"this_property": ["Our DFT code, r²SCAN single point (8 atoms, 48 k-points): 8 s on 4 vCPUs (AMD EPYC).", "Our DFT code, HSE06 single point with band energies (8 atoms, 5×5×5 k-mesh, bands at 4 k-points): 99 s on 16 vCPUs (AMD EPYC).", "Our DFT code, r²SCAN single point with band energies (8 atoms, 128 k-points, bands at 4 k-points): 10 s on 4 vCPUs (AMD EPYC).", "Our DFT code, r²SCAN DFPT Γ-point phonons, permittivity and Born charges with their ground state (8 atoms, 128 k-points, 432-point k-mesh for the density and further k-points of its own for the field's response): 3.2 min on 16 vCPUs (AMD EPYC).", "pydefect, finite-size charge corrections, 9 runs: 2 to 3 s each on 4 vCPUs (AMD EPYC), summing to 22 s.", "Its runs, timed or not, include those on the perfect crystal, and any on an element, but not those behind its hull of competing phases."]}}